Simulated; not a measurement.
{"formula": "K2SiSeS2", "space_group": "C2/m", "property": "spin–orbit splittings at the band edges", "method": {"name": "r²SCAN with spin–orbit coupling", "program": "dft", "known_error": "In our tests on 11 semiconductors with no atom heavier than tellurium, r²SCAN's split-off energies were typically 5% under the measured ones (in Carrier and Wei, arXiv:cond-mat/0403409), while its gaps are usually too narrow, and its spin splittings have had only one test against measurement (Sakano et al., arXiv:1205.3005)."}, "notes": ["The bands, and so the gap, were made self-consistent with spin–orbit coupling, with no atom moved.", "The crystal has an inversion, which with time reversal keeps every level twofold, so no band's spins are split.", "Coordinates of k are in the reciprocal axes of the conventional cell.", "The remaining notes are on the crystal's structure and ground state.", "The gap in r²SCAN+rVV10 is typically 20 to 30% too narrow, by our tests."], "structure": {"cell": {"a": 12.984, "b": 6.672, "c": 9.38, "beta": 125.49}, "sites": [["K", "4i", 0.079, 0, 0.3668], ["K", "4i", 0.2978, 0, 0.1752], ["Si", "4i", 0.3818, 0, 0.8201], ["Se", "4i", 0.3892, 0, 0.5897], ["S", "4g", 0, 0.2564, 0], ["S", "4i", 0.2058, 0, 0.7765]], "relaxed_in": "r²SCAN+rVV10", "starting_structure": "a calculated one from the Open Quantum Materials Database"}, "values": {"r²SCAN_gap_without_the_coupling_eV": 2.76, "r²SCAN_gap_with_the_coupling_eV": 2.74, "valence_top_at": "zone-boundary point k = (1, 0, 0)", "conduction_bottom_at": "zone-boundary point k = (1, 0, −0.5)", "valence_spin_splitting_meV": 0, "valence_spin_splitting_coefficient_α_eV_Å": 0, "conduction_spin_splitting_meV": 0, "conduction_spin_splitting_coefficient_α_eV_Å": 0}, "ground_state": {"method": "r²SCAN+rVV10", "program": "dft", "energy_above_hull_meV_per_atom": 0, "magnetic_order": "none"}, "notes_on_the_results": {"notes": ["Without the coupling, neither edge is a threefold level that lies clear of the other bands, so no split-off energy is given."]}, "run_times": {"this_property": ["r²SCAN single point, 2 runs (12 atoms): 11 s (36 k-points) and 18 s (120 k-points) on 4 vCPUs (Intel Xeon).", "r²SCAN single point with band energies (12 atoms, 36 k-points, bands at 76 k-points): 16 s on 16 vCPUs (Intel Xeon).", "r²SCAN single point with band energies, 2 runs (12 atoms, 36 k-points): 12 s (bands at 11 k-points) and 16 s (bands at 22 k-points) on 4 vCPUs (Intel Xeon).", "r²SCAN+SOC single point with band energies (12 atoms, 36 k-points, with a search for the band edges over many further k-points): 8 s on 16 vCPUs (AMD EPYC).", "Together these used 10 vCPU-minutes."]}}